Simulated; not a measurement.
{"what": "The passage of one Zn atom through monolayer 1T-HfS₂ with two S vacancies, one in each face and as close as they can be.", "series": ["Metals through monolayer 1T-HfS₂ with two S vacancies, one in each face and as close as they can be (the metal changes)", "Zn through openings in monolayer 1T-HfS₂ (the opening changes)", "Zn through sheets with two chalcogen vacancies, one in each face and as close as they can be (the sheet changes)"], "method": "Plane-wave PAW DFT in our DFT code, with a smooth cutoff about 360 eV, Gaussian smearing of 0.01 eV, a dipole correction and a search for lower electronic states at each minimum and top. Structures, and every value that names no other method, are from r²SCAN+rVV10 on Γ alone, at its own lattice constant. The values of HSE06+rVV10, rev-vdW-DF2, RPBE are single points at those structures, and not their own minima or saddles. HSE06's rVV10 has our DFT code's own fitted damping. RPBE has no dispersion. Each value under energies includes the change that r²SCAN+rVV10 gave on a Γ-centred 3×3 k-mesh. The periodic cell is neutral, with one guest, and the sheet free-standing, with no substrate, metal film or field. Energies are static, with no zero-point or thermal terms, and with collinear spin and no spin–orbit coupling.", "search": "The learned potential PET-MAD-S 1.6 proposed the structures: it dropped the atom on up to ten spots of each face (or of one, where they're alike) and put it at 16 random places in the sheet, all within 3.4 Å of the defect's middle, and relaxed 3 ways through, of which 1 had its minima relaxed in DFT. The minima and tops given here were then relaxed in r²SCAN+rVV10, with every atom free and the cell fixed, the tops by a climbing elastic band. The atom was also dropped into the widest channel in r²SCAN+rVV10 itself. The path is the lowest over all those hops, which may be joined through copies by symmetry. Hops that looked far lower than the highest weren't climbed. No path was tried on which the atom stays behind in place of one of the sheet's, so a lower route may exist. The landings and the path were chosen on the coarser k-mesh. In choosing the deepest minimum, one more within 0.15 eV of the lowest was also compared on the finer one.", "lab_check": "The barriers are unchecked, as we found no measured one for a metal's passage through a known opening. Against related measurements, mostly on supported sheets or bulk crystals, r²SCAN+rVV10 missed two of our marks. Taking a top under the free atom's energy plus 0.3 eV as passable, it gave 4 of 5 reported outcomes (3 of them inferred with DFT's help), but not the only one that was blocked, Au at bilayer silica. For K on graphene it gave a binding 46% (0.46 eV) stronger, and a height just over 7% lower, than those on graphite, against marks of 25% and 7%. It met our marks on 6 bond lengths in graphene's holes (1.2% off on average; 4 are EXAFS fits of N-doped carbon powders) and on adatoms' sites and magnetism (5 of 6 right, but not Co's site).", "known_errors": "The search can miss a lower path or minimum. A second one, with other random starts and twice the effort, moved 5 of 58 random cases' barriers by over 0.1 eV: one down by 0.4 eV (53%), and four up by 8 to 14%. Another learned potential led DFT to a barrier over 0.1 eV lower in 2 of 27 (by 4 to 5%), and to such a deeper minimum in 1 of 28 (by 7% of its binding). Cells about twice as large moved 10 barriers by 0.05 eV on average (1.5% of their mean, but 45% of the smallest), and their binding energies by up to 7%, though the cases that depend most on the k-mesh weren't among them. In 4 cases VASP, on the same structures, differed by up to 0.02 eV in the barrier (at most 8%) and up to 0.13 eV in the binding energy (29% of that one).", "definitions": "A minimum counts if the guest has pulled none of the sheet's atoms from its place and lies within 4.2 Å of the defect's axis, or else only where no other was found. A landing is the lowest such one that an atom dropped from that side relaxed into, which can lie within the sheet, or at which the proposed paths stopped at over 1.9 Å from the middle on that side, if the way from there has the same top. A barrier is the path's top over that landing, so it leaves out the energy to get away again afterwards. The binding energy is the free atom's and the empty sheet's, less that of the deepest minimum that counts, which needn't lie on the path. A height is over the sheet's middle plane, as that lies about the atom. The solid metal is hcp Zn.", "empty_sheet": {"cell": "Hf16S30", "unstrained_lattice_constant_A": 3.633, "faces_are_alike": true, "widest_straight_channel_radius_to_the_nuclei_A": 2.2, "cell_moment_muB": {"r²SCAN+rVV10": 2.0, "HSE06+rVV10": 2.0, "rev-vdW-DF2": 2.0, "RPBE": 2.0}, "about_the_moments": "On the finer k-mesh r²SCAN+rVV10 gives the cell 1.78 μB, so these moments, and the splitting of any levels, come partly from the coarser one.", "highest_filled_and_lowest_empty_level_from_the_upper_vacuum_eV": {"r²SCAN+rVV10": [-5.05, -4.95], "HSE06+rVV10": [-5.07, -4.81]}, "about": "This is the lowest form that was found from starts near the plain cut. One whose atoms have hopped to other sites could be lower.", "largest_move_as_the_opening_relaxed_A": 0.38}, "free_atom_moment_muB": {"r²SCAN+rVV10": 0.0, "HSE06+rVV10": 0.0, "rev-vdW-DF2": 0.0, "RPBE": 0.0}, "energies": {"barrier_from_above_eV": {"r²SCAN+rVV10": 0.89, "HSE06+rVV10": 1.02, "rev-vdW-DF2": 0.82, "RPBE": 1.1}, "binding_energy_eV": {"r²SCAN+rVV10": 1.18, "HSE06+rVV10": 1.14, "rev-vdW-DF2": 0.97, "RPBE": 0.49}, "top_over_the_free_atom_eV": {"r²SCAN+rVV10": -0.26, "HSE06+rVV10": -0.02, "rev-vdW-DF2": 0.04, "RPBE": 0.8}, "top_over_the_deepest_minimum_eV": {"r²SCAN+rVV10": 0.92, "HSE06+rVV10": 1.12, "rev-vdW-DF2": 1.01, "RPBE": 1.3}, "deepest_minimum_over_the_solid_metal_eV": {"r²SCAN+rVV10": 0.51}, "top_over_the_solid_metal_eV": {"r²SCAN+rVV10": 1.43}, "deepest_minimum_over_an_adatom_on_the_perfect_sheet_eV": {"r²SCAN+rVV10": -1.0, "HSE06+rVV10": -0.95, "rev-vdW-DF2": -0.82, "RPBE": -0.64}, "top_over_an_adatom_on_the_perfect_sheet_eV": {"r²SCAN+rVV10": -0.07, "HSE06+rVV10": 0.17, "rev-vdW-DF2": 0.19, "RPBE": 0.65}}, "agreement": {"barrier_from_above": "The 4 functionals span 0.28 eV (31% of r²SCAN+rVV10's value), and agree on the sign.", "binding_energy": "The 4 functionals span 0.69 eV (58% of r²SCAN+rVV10's value), and agree on the sign.", "top_over_the_free_atom": "The 4 functionals span 1.06 eV (408% of r²SCAN+rVV10's value), and differ in sign."}, "rates": {"about": "log₁₀ of the passages a second of an atom at the upper landing, by Arrhenius's law with an assumed, and not calculated, attempt frequency of 10¹³ per second. It leaves out getting away on the far side, and the atom's leaving by easier ways.", "at_100_C": {"r²SCAN+rVV10": 1.0, "HSE06+rVV10": -0.8, "rev-vdW-DF2": 1.9, "RPBE": -1.9, "spread_in_decades": 3.8}, "at_400_C": {"r²SCAN+rVV10": 6.3, "HSE06+rVV10": 5.4, "rev-vdW-DF2": 6.9, "RPBE": 4.8, "spread_in_decades": 2.1}}, "landing_from_above": {"height_A": 1.65, "nearest_neighbours_A": {"S": [2.58, 2.58], "Hf": [2.75, 2.75]}, "guest_hirshfeld_moment_muB": 0.13, "guest_bader_charge_e": -0.1, "largest_move_of_a_sheet_atom_A": 0.17, "cell_moment_muB": {"r²SCAN+rVV10": 0.0, "HSE06+rVV10": 0.0, "rev-vdW-DF2": 0.0, "RPBE": 0.0}, "about_the_moments": "On the finer k-mesh r²SCAN+rVV10 gives the cell 0.21 μB, so these moments, and the splitting of any levels, come partly from the coarser one.", "highest_filled_and_lowest_empty_level_from_the_upper_vacuum_eV": {"r²SCAN+rVV10": [-4.94, -4.82], "HSE06+rVV10": [-4.96, -4.65]}}, "deepest_minimum": {"height_A": 1.81, "nearest_neighbours_A": {"Hf": [2.93, 2.93, 3.1]}, "guest_hirshfeld_moment_muB": 0.13, "guest_bader_charge_e": -0.06, "largest_move_of_a_sheet_atom_A": 0.1, "cell_moment_muB": {"r²SCAN+rVV10": 0.0, "HSE06+rVV10": 0.0, "rev-vdW-DF2": 0.0, "RPBE": 0.0}, "about_the_moments": "On the finer k-mesh r²SCAN+rVV10 gives the cell 0.22 μB, so these moments, and the splitting of any levels, come partly from the coarser one.", "highest_filled_and_lowest_empty_level_from_the_upper_vacuum_eV": {"r²SCAN+rVV10": [-4.88, -4.73], "HSE06+rVV10": [-4.89, -4.56]}}, "top_of_the_path": {"height_A": -0.16, "nearest_neighbours_A": {"S": [2.5, 2.5], "Hf": [2.56, 2.56, 2.68]}, "guest_hirshfeld_moment_muB": 0.1, "guest_bader_charge_e": -0.26, "largest_move_of_a_sheet_atom_A": 0.27, "cell_moment_muB": {"r²SCAN+rVV10": 0.0, "HSE06+rVV10": 0.0, "rev-vdW-DF2": 0.0, "RPBE": 0.0}, "about_the_moments": "On the finer k-mesh r²SCAN+rVV10 gives the cell 1.56 μB, so these moments, and the splitting of any levels, come partly from the coarser one.", "highest_filled_and_lowest_empty_level_from_the_upper_vacuum_eV": {"r²SCAN+rVV10": [-5.06, -4.92], "HSE06+rVV10": [-5.12, -4.78]}, "energy_of_bending_the_sheet_alone_eV": 0.4}, "path": {"about": "From above to below, in r²SCAN+rVV10, without the finer mesh. Energies count from the landing from above, and the images' include the smearing's entropy.", "steps": [{"minimum_eV": 0.0, "height_A": 1.65, "nearest_neighbours_A": {"S": [2.58, 2.58], "Hf": [2.75, 2.75]}}, {"hop": "climbed", "top_eV": 0.89, "images_height_A": [1.65, 1.23, 0.61, -0.16, -0.82, -1.27, -1.82, -1.73, -1.66], "images_eV": [0.0, 0.11, 0.55, 0.89, 0.63, 0.26, 0.01, 0.01, 0.0], "images_cell_moment_muB": [0.0, 0.0, 0.0, 0.0, 0.0, 0.0, 0.0, 0.0, 0.0]}, {"minimum_eV": 0.0, "height_A": -1.65, "nearest_neighbours_A": {"S": [2.58, 2.58], "Hf": [2.75, 2.75]}}], "crosses_this_far_from_the_axis_A": 0.9}, "structures": {"about": "Cartesian positions in Å, from r²SCAN+rVV10, of the guest and of 24 of the sheet's atoms about its way.", "cell": [[14.533, 0.0, 0.0], [-7.267, 12.586, 0.0], [0.0, 0.0, 17.0]], "empty": ["Hf -1.06 1.83 0.00", "Hf -2.77 4.80 0.00", "S -0.89 3.70 1.48", "S -2.76 2.62 -1.48", "Hf 2.77 -4.80 0.00", "Hf 1.06 -1.83 0.00", "S 2.75 -2.62 1.48", "S 0.89 -3.70 -1.48", "Hf 2.98 1.72 -0.24", "S 4.49 0.56 1.36", "S 2.60 -0.50 -1.38", "Hf 0.92 4.74 -0.04", "S 2.73 3.61 1.36", "S 0.87 2.50 -1.38", "Hf 4.57 -1.57 -0.05", "S -4.68 -2.70 1.57", "Hf -4.57 1.57 0.05", "S -2.60 0.50 1.38", "S -4.49 -0.56 -1.36", "Hf -0.92 -4.74 0.05", "S 0.92 -5.75 1.47", "Hf -2.97 -1.72 0.24", "S -0.87 -2.50 1.38", "S -2.73 -3.61 -1.36"], "landing_from_above": ["Zn -0.09 -0.05 1.63", "Hf -1.03 1.86 -0.10", "Hf -2.77 4.79 -0.04", "S -0.89 3.69 1.45", "S -2.81 2.63 -1.52", "Hf 2.77 -4.79 -0.04", "Hf 1.09 -1.82 -0.10", "S 2.75 -2.62 1.45", "S 0.87 -3.75 -1.52", "Hf 2.87 1.65 -0.13", "S 4.47 0.53 1.42", "S 2.67 -0.50 -1.44", "Hf 0.91 4.76 -0.04", "S 2.69 3.61 1.42", "S 0.90 2.56 -1.44", "Hf 4.58 -1.59 -0.04", "S -4.62 -2.67 1.57", "Hf -4.59 1.59 0.04", "S -2.59 0.54 1.42", "S -4.47 -0.54 -1.36", "Hf -0.92 -4.77 0.04", "S 0.93 -5.74 1.47", "Hf -2.93 -1.69 0.22", "S -0.83 -2.51 1.42", "S -2.70 -3.60 -1.36"], "deepest_minimum": ["Zn 0.81 0.46 1.76", "Hf -1.04 1.82 -0.07", "Hf -2.76 4.79 -0.01", "S -0.87 3.67 1.46", "S -2.79 2.63 -1.50", "Hf 2.77 -4.79 -0.01", "Hf 1.06 -1.81 -0.07", "S 2.74 -2.59 1.46", "S 0.88 -3.73 -1.50", "Hf 2.89 1.67 -0.20", "S 4.47 0.54 1.39", "S 2.65 -0.51 -1.44", "Hf 0.92 4.75 -0.06", "S 2.71 3.60 1.39", "S 0.88 2.56 -1.45", "Hf 4.57 -1.58 -0.06", "S -4.64 -2.68 1.58", "Hf -4.58 1.58 0.06", "S -2.57 0.53 1.38", "S -4.48 -0.55 -1.35", "Hf -0.92 -4.75 0.06", "S 0.93 -5.74 1.48", "Hf -2.95 -1.70 0.23", "S -0.83 -2.49 1.38", "S -2.72 -3.60 -1.35"], "top_of_the_path": ["Zn -0.78 -0.45 -0.19", "Hf -1.09 2.08 -0.09", "Hf -2.80 4.85 0.01", "S -0.90 3.82 1.51", "S -2.87 2.72 -1.54", "Hf 2.80 -4.85 0.01", "Hf 1.26 -1.98 -0.08", "S 2.86 -2.68 1.51", "S 0.92 -3.84 -1.54", "Hf 2.93 1.69 -0.24", "S 4.46 0.55 1.37", "S 2.68 -0.53 -1.42", "Hf 0.93 4.79 -0.03", "S 2.71 3.59 1.37", "S 0.88 2.58 -1.42", "Hf 4.62 -1.59 -0.03", "S -4.74 -2.73 1.62", "Hf -4.58 1.59 -0.01", "S -2.54 0.53 1.29", "S -4.53 -0.58 -1.37", "Hf -0.91 -4.76 -0.01", "S 0.90 -5.75 1.47", "Hf -3.07 -1.77 0.25", "S -0.81 -2.46 1.29", "S -2.77 -3.63 -1.36"]}, "run_times": ["relaxation with r²SCAN+rVV10 in our DFT code (3 atoms): 8 s on 8 vCPUs (AMD EPYC).", "starting structures, relaxed by the learned potential PET-MAD-S 1.6 (46 atoms): 45 s on 4 vCPUs (AMD EPYC).", "r²SCAN+rVV10 relaxations in our DFT code, with searches for lower electronic states, 22 runs (46 to 47 atoms): 92 to 911 s each on 16 vCPUs (AMD EPYC, AMD EPYC 9755, Intel Xeon).", "a search for resting places and paths, by the learned potential PET-MAD-S 1.6 (47 atoms): 170 s on 8 vCPUs (AMD EPYC).", "r²SCAN+rVV10 climbing elastic band in our DFT code, with a search for lower electronic states at its top (47 atoms): 1,081 s on 16 vCPUs (Intel Xeon).", "single points in our DFT code, with searches for lower electronic states, by r²SCAN+rVV10, rev-vdW-DF2, RPBE, 5 runs (1 to 47 atoms): 23 to 1,061 s each on 16 vCPUs (AMD EPYC, Intel Xeon, Intel Xeon 6975P-C).", "HSE06+rVV10 single point in our DFT code, started from r²SCAN+rVV10's, with searches for lower electronic states, 3 runs (47 atoms): 43 to 58 s each on one H100.", "single points in our DFT code, with searches for lower electronic states, by r²SCAN+rVV10 (46 atoms): 144 s on 16 vCPUs (AMD EPYC).", "HSE06+rVV10 single point in our DFT code, started from r²SCAN+rVV10's, with searches for lower electronic states, 2 runs (1 to 46 atoms): 18 to 38 s each on one H200.", "r²SCAN+rVV10 relaxation of the solid metal in our DFT code (2 atoms): 17 s on 8 vCPUs (AMD EPYC)."]}